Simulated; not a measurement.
{"step": "CHNH* → CNH* + H*", "face": "Al₃Ti(110)", "about": "Part of a network of reactions for the thermal atomic layer deposition of Al3Ti on itself. The slab was cut from the crystal at rev-vdW-DF2's lattice (a = 3.833, c = 8.610 Å), and is 8.1 Å thick, with its lowest 57% of atoms held and Al outermost. In rev-vdW-DF2 it had the lowest surface energy of 23 endings of 9 low-index faces that aren't polar, each in its smallest cell, at chemical potentials midway between those of the film's equilibria with its two neighbouring solids. In rev-vdW-DF2's tests of this slab with Cl, CO and an adatom, a finer k-mesh than the energies' moved an energy of adsorption by up to 0.03 eV (1.9%), a wider cell (where the site was the same) by 0.007 eV (0.5%), and more held layers by 0.07 eV (4.5%), where the percentages are of those energies' mean size.", "method": "Plane-wave PAW DFT in our DFT code. rev-vdW-DF2 made the structures and vibrations, from starts that learned potentials proposed, and r²SCAN+rVV10, optB88-vdW and RPBE are single points on those structures. optB88-vdW is close kin to rev-vdW-DF2, so their agreement shows little, and RPBE has no dispersion, so it binds large fragments too weakly. A star marks what is adsorbed. Each fragment is alone in its cell on a clean face, where a film that grows is crowded and rough. Energies are electronic, with no zero-point energy unless they say so. The slab is Al66Ti18, with its lowest 48 atoms held, in a cell of 1.40 nm² by 22.5 Å, with a dipole correction. Its k-mesh is 2×2 shifted for structures and 3×3 shifted for energies, which are extrapolated from a Gaussian smearing of 0.2 eV. Each energy had a search for lower electronic states. rev-vdW-DF2's also tested for a magnet, and the other methods have spin only where it found one. Wavenumbers are with the slab held still, so by the reduced mass the stretch of a bond to one of its atoms is too low, by up to about half where that atom is much the lighter. Reactants and products are each at their lowest found, and apart, from runs that aren't among those timed here. Atoms count as bonded within 1.22 times the sum of their covalent radii plus 0.1 Å, and hollows of different stacking aren't told apart.", "search": "The learned potential PET-MAD began 18 scans and 40 guesses with the bonds half made, and refined the lowest, which it also tried at 24 other places. Another learned potential climbed from 32 copies of the lowest tops. DFT tried 4 of the lowest paths, and a lower one may exist. Moves between sites and conformers are taken to be faster than the step. One calculator jumped between all these structures, which is the likely cause of any warning on its trajectory's energy.", "known_errors": ["Against 15 barriers of small molecules on Ru, Rh, Ir and NiAl, derived from measurements (three are those of functionals that match molecular beams, one of them RPBE), the mean absolute error was 0.41 eV (46% of the mean size) in rev-vdW-DF2, 0.50 (55%) in r²SCAN+rVV10, 0.35 (39%) in optB88-vdW and 0.16 (18%) in RPBE. On average rev-vdW-DF2 put the 7 from the gas 0.56 eV (77%) too low, the 5 splittings on the surface 0.29 eV (31%) too low and the 3 recombinations 0.28 eV (22%) too high. In rev-vdW-DF2, 29 differences between them of over 0.2 eV (0.87 on average) were 58% off, and 86% had the right sign. So rev-vdW-DF2 missed our pass mark (0.2 eV and 25%, with differences under 50% off and 85% right in sign). RPBE met it. Trends between faces are barely tested. No measured case had a halogen, a precursor or a large ligand, or was on Mo or a silicide.", "A random 162 steps were searched again on PET-MAD alone, about three times as hard and from another seed. In rev-vdW-DF2 its top was over 0.1 eV lower (about 14% of a typical barrier) in 24, and that much higher in 11. Only 10 of the lower ones were converged saddles that lead to the products, and those were at most 0.5 eV lower.", "As a test of the program alone, VASP made r²SCAN+rVV10 single points on the same structures for 1099 steps of smaller fragments without spin. Its barriers differed from our DFT code's by a mean 0.004 eV (0.6% of their mean size), and by at most 0.03."], "outcome": "The top is a saddle that was converged on DFT's forces, with a negative curvature along its mode. DFT relaxations from its two sides gave the structures before and after it. Those could stop at 0.05 eV/Å, so either may be a shelf and no true minimum.", "top_above_the_reactants_eV": {"rev-vdW-DF2": 0.99, "r²SCAN+rVV10": 1.05, "optB88-vdW": 1.06, "RPBE": 0.99, "range": "0.07 eV, 7% of their mean size (0.07 eV without RPBE)"}, "reaction_energy_eV": {"rev-vdW-DF2": 0.56, "r²SCAN+rVV10": 0.53, "optB88-vdW": 0.58, "RPBE": 0.58, "range": "0.05 eV, 9% of their mean size (0.05 eV without RPBE)", "signs": "agree"}, "rates": {"about": "By transition-state theory, at kT/h over the highest in free energy of the top and the two sides, with no tunnelling, diffusion or count of equivalent paths. Where two fragments meet, a constant is per site, and is to be multiplied by both coverages. The adsorbate's atoms vibrate harmonically on a rigid slab, with imaginary modes and those under 50 cm⁻¹ raised to that, which understates the entropy of what is loosely bound.", "°C": [200, 300, 400], "forward": {"rev-vdW-DF2_zero_point_change_to_the_top_eV": -0.19, "rev-vdW-DF2_prefactor_over_the_top_at_300_°C_per_s": "2.2e+13", "log10_rate_constant_per_s": {"rev-vdW-DF2": [4.7, 6.3, 7.4], "r²SCAN+rVV10": [4.0, 5.7, 6.9], "optB88-vdW": [3.9, 5.7, 6.9], "RPBE": [4.7, 6.3, 7.4], "range": [0.8, 0.6, 0.5], "range_without_RPBE": [0.8, 0.6, 0.5]}}, "backward": {"rev-vdW-DF2_zero_point_change_to_the_top_eV": -0.04, "rev-vdW-DF2_prefactor_over_the_top_at_300_°C_per_s": "2.4e+13", "log10_rate_constant_per_s": {"rev-vdW-DF2": [9.1, 9.9, 10.5], "r²SCAN+rVV10": [8.1, 9.1, 9.8], "optB88-vdW": [8.6, 9.5, 10.2], "RPBE": [9.3, 10.1, 10.6], "range": [1.2, 1.0, 0.8], "range_without_RPBE": [1.0, 0.8, 0.7]}}}, "in_rev-vdW-DF2": {"apart": {"CHNH*": "C to 1 Al and 1 Ti; N to 1 Al and 1 Ti", "CNH*": "C to 2 Al and 1 Ti; N to 2 Al", "H*": "H to 2 Al and 1 Ti"}, "along_the_path": {"before": {"eV_against_the_top_on_the_structures_mesh": -0.11, "parting_C1–H2_Å": 1.2, "bonded": "C to 3 Al and 1 Ti; H to 1 Ti; N to 1 Al"}, "top": {"eV_against_the_top_on_the_structures_mesh": 0.0, "parting_C1–H2_Å": 1.5, "bonded": "C to 3 Al and 1 Ti; H to 1 Ti; N to 1 Al"}, "after": {"eV_against_the_top_on_the_structures_mesh": -0.36, "parting_C1–H2_Å": 2.61, "bonded": "C to 3 Al and 1 Ti; H to 2 Al and 1 Ti; N to 1 Al"}}, "at_the_top": {"bonds_to_the_slab_Å": {"C1–Ti(s)": [2.04], "C1–Al(s)": [2.17, 2.39, 2.43], "H2–Ti(s)": [1.76], "N3–Al(s)": [1.92]}, "own_bonds_Å": {"C1–N3": 1.35, "N3–H4": 1.02}, "bader_charge_e": -2.11, "bader_charges_e": {"C1": -0.75, "H2": -0.33, "N3": -1.42, "H4": 0.38}, "work_function_eV": {"clean": 4.3, "with_it": 4.08}, "d_band_centre_of_the_bonded_atoms_when_clean_eV": 1.23, "largest_move_of_a_slab_atom_Å": 0.4, "wavenumbers_cm-1": "817i 142 297 332 372 451 470 604 1131 1228 1634 3426", "structure_Å": "C1 0.00 0.00 0.46; H2 -1.42 -0.48 0.42; N3 0.48 -0.85 1.41; H4 0.99 -0.51 2.22; Ti(s) -1.11 0.00 -1.24; Al(s) 1.63 -0.06 -1.28; Al(s) 0.21 2.13 0.11; Al(s) 0.30 -2.41 0.31"}}, "run_times": ["a search for a fragment's poses with the learned potential PET-MAD (88 atoms): 288 s on 16 vCPUs (Intel Xeon).", "a search for a step's saddles with the learned potential PET-MAD (88 atoms): 822 s on 16 vCPUs (Intel Xeon).", "rev-vdW-DF2 search for a saddle and its ends in our DFT code, with the learned potential PET-MAD choosing the steps, 2 runs (88 atoms): 448 to 707 s each on 16 vCPUs (AMD EPYC, Intel Xeon).", "rev-vdW-DF2 relaxation of a slab in our DFT code (84 atoms): 22 s on 16 vCPUs (AMD EPYC).", "rev-vdW-DF2 single point on a slab in our DFT code, with a search for lower electronic states, 3 runs (84 to 88 atoms): 23 to 360 s each on 16 vCPUs (AMD EPYC, Intel Xeon).", "r²SCAN+rVV10 single point on a slab in our DFT code, with a search for lower electronic states, 2 runs (84 to 88 atoms): 86 to 110 s each on 16 vCPUs (AMD EPYC).", "optB88-vdW single point on a slab in our DFT code, with a search for lower electronic states, 2 runs (84 to 88 atoms): 31 to 43 s each on 16 vCPUs (AMD EPYC).", "RPBE single point on a slab in our DFT code, with a search for lower electronic states, 2 runs (84 to 88 atoms): 26 to 31 s each on 16 vCPUs (AMD EPYC).", "searches for saddles and their ends with a learned potential, and not DFT (88 atoms): 13 s on one shared H100.", "rev-vdW-DF2 force constants of an adsorbate by finite differences in our DFT code (88 atoms): 248 s on 16 vCPUs (AMD EPYC)."]}